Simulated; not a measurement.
{"formula": "AgInO2", "space_group": "R-3m", "property": "surface energy and band edges", "of": {"face": "(1 1 -2 0)", "termination": "AgInO2, with AgInO2 at 1.64 Å beneath it as cut"}, "method": {"name": "r²SCAN on a slab, with HSE06 for the band edges that are marked so", "program": "dft", "known_error": "In our tests on ten faces, ionisation energies were on average 0.4 eV off in HSE06 and 0.8 in r²SCAN, and up to 1.1 and 1.7 too low (MgO), and seven faces' affinities 0.3 and 0.4 eV off on average, and up to 0.9 and 1.2; the surface energy is untested."}, "notes": ["The cut breaks 11.1 In–O (2.18 Å) bonds per nm², for the two new faces together.", "The slab is bare and stoichiometric. A learned potential (PET-OMat) chose its cut and starting positions, from which r²SCAN relaxed it, with its middle held. A reconstruction may have been missed.", "The remaining notes are on the crystal's structure and ground state.", "r²SCAN puts Cu's and Ag's filled d levels too high, so such a compound's gap is typically 0.8 to 1.5 eV too narrow, and can close."], "structure": {"cell": {"a": 3.284, "c": 18.951}, "sites": [["Ag", "3a", 0, 0, 0], ["In", "3b", 0, 0, 0.5], ["O", "6c", 0, 0, 0.11]], "relaxed_in": "r²SCAN", "starting_structure": "a measured one from the Crystallography Open Database", "slab": {"atoms": 44, "thickness_A": 18.1, "surface_cell": {"a": 5.69, "b": 6.6, "gamma": 73.3}}}, "values": {"surface_energy_J_per_m2": 1.04, "ionisation_energy_eV": 5.14, "electron_affinity_eV": 4.42, "ionisation_energy_hse06_eV": 5.71, "electron_affinity_hse06_eV": 4.09, "gap_at_face_eV": 0.73, "tensile_surface_stress_averaged_over_directions_N_per_m": 0.5, "outer_atoms_move_out_from_slab_middle_A": {"Ag": -0.2, "In": -0.15, "O": 0.0}}, "ground_state": {"method": "r²SCAN", "program": "dft", "energy_above_hull_meV_per_atom": 0, "magnetic_order": "none"}, "run_times": {"this_property": ["The learned potential PET-OMat, screening and relaxations of candidate slabs, 3 runs (at most 128 atoms): from 43 s (1 face) to 4.1 min (12 faces) on 16 vCPUs (AMD EPYC), summing to 5.8 min.", "r²SCAN relaxation in a fixed cell, 6 runs (cell with vacuum): from 24 s (24 atoms, 28 k-points, 4 steps) to 3.5 min (80 atoms, 12 k-points, 3 steps) on 16 vCPUs, summing to 9.5 min.", "r²SCAN single point, 7 runs (cell with vacuum): from 11 s (24 atoms, 45 k-points) to 3.2 min (80 atoms, 20 k-points) on 16 vCPUs, summing to 5.8 min.", "r²SCAN single point, 5 runs: from 11 s (4 atoms, 525 k-points) to 39 s (28 atoms, 9 k-points, cell with vacuum) on 4 vCPUs, summing to 2.0 min.", "r²SCAN single point with band energies, 3 runs (cell with vacuum): from 23 s (32 atoms, 45 k-points, bands at 28 k-points) to 3.5 min (80 atoms, 20 k-points, bands at 20 k-points) on 16 vCPUs (AMD EPYC), summing to 4.8 min.", "r²SCAN single point with band energies, 2 runs (4 atoms, bands at 1 k-point): 3 s (256 k-points) and 4 s (432 k-points) on 4 vCPUs (Intel Xeon).", "HSE06 single point with band energies (4 atoms, 256 k-points, bands at 3 k-points): 38 s on 16 vCPUs (AMD EPYC).", "HSE06 single point, 3 runs (cell with vacuum): from 4.5 min (24 atoms, 15 k-points) to 72 min (56 atoms, 6 k-points) on 16 vCPUs, summing to 83 min.", "Together these used 29 vCPU-hours.", "These runs were for 3 cuts of its faces together."]}}